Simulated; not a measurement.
{"formula": "CuZn8", "space_group": "I4/mmm", "property": "Bader charges", "method": {"name": "r²SCAN, with Bader's analysis of the density", "program": "our DFT code", "known_error": "In our tests on over 100 crystals, our DFT code's and VASP's mean charges of an element differed by 0.01 e in the median, and by about 0.3 e at most, in perchlorates, where our DFT code's match a calculation with all the electrons."}, "notes": ["A Bader charge is not an oxidation state: in a salt it's usually smaller, and in an alloy it also counts how the atoms share the space.", "Our own script averages the atoms' charges, and gives any maximum of the density on a bond between two like atoms of a non-metal or metalloid to those atoms.", "Electrons between the atoms, as in an electride, count as an atom's unless the density has a maximum there."], "values": {"mean_charges_e": {"Cu": -0.17, "Zn": 0.02}, "mean_basin_volumes_Å3": {"Cu": 13.5, "Zn": 13.8}}, "structure": {"cell": {"a": 8.086, "c": 3.793}, "sites": [["Cu", "2a", 0, 0, 0], ["Zn", "8h", 0.3361, 0.3361, 0], ["Zn", "8i", 0.3304, 0, 0]], "relaxed_in": "r²SCAN", "starting_structure": "a calculated one from the Alexandria database"}, "ground_state": {"method": "r²SCAN", "program": "our DFT code", "energy_above_hull_meV_per_atom": 52, "magnetic_order": "none"}, "run_times": {"this_property": ["Our DFT code, r²SCAN single point with Bader charges (9 atoms, 648 k-points): 27 s on 4 vCPUs (AMD EPYC)."]}}